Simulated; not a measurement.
{"film": "amorphous InGaZnO₄ of low density (5.53 g/cm³)", "defect": "one added H", "method": "Plane-wave PAW DFT in VASP 6.6.1, with the potentials In_d, Ga_d_GW, Zn, O and H, at 450 eV, in a periodic amorphous cell of about 72 metal atoms, made self-consistent at the one k-point (¼, ¼, ¼). Each run begins with a rough one in PBEsol, which in a charged cell gives a BRMIX warning, as it starts from neutral atoms. Every run is a single point at a structure that r²SCAN relaxed in our DFT code, in a cell that a learned potential had quenched. A defect's structure is a minimum from a search about one site. It needn't be the lowest there, nor its charge the stable one. The cell has one defect for about 100 O, and a uniform background cancels any charge. Its O are matched to the perfect film's by the least movement, which also names any vacant site, and a distance from the defect is from the nearest of that site and its H. The O K edge is the absorption of X-rays by one O's 1s electron, in the dipole approximation, as the mean of three polarisations. The cell is made self-consistent, without spin, with a whole 1s electron or half of one taken from that O and from the cell, in the meta-GGA r²SCAN or LAK. With that density held, the empty levels are found at four special k-points. A line's energy is its level, plus the cost in total energy of the whole hole in the same functional, plus one constant for each method, which puts crystalline ZnO's highest peak at 537.6 eV, the median of seven published spectra, which span 1.1 eV. Lines are Gaussians, 1 eV wide at half height, and there are no vibrations or excitations of a second electron. Everything is for 528 to 548 eV. The edge is where the cross-section first reaches 0.25 Mb, the mean energy is weighted by it, and a peak is a maximum that stands out by 3% of the highest. An initial-state shift is the depth of r²SCAN's 1s level with no hole, less the mean in the perfect cell. For that, the levels of the half of the atoms that lie furthest from the defect are aligned with the perfect cell's. The O is the hydroxyl's, or at a vacancy the one within 4 Å whose level the vacancy changes most, up or down. It's compared with the O at the same site of the perfect film. A film's spectrum would be the mean over all its O. The initial-state shifts aren't corrected for the charged defect's periodic images or background. In, Ga and Zn count as bonded to O within 2.65, 2.35 and 2.5 Å, and to H within 2.45, 2.2 and 2.25, and H to O within 1.3.", "film's_making": "The film is modelled by 8 cubic, periodic and stoichiometric cells of 168 atoms, with no surface and no hydrogen of their own. A learned potential cooled each from a melt, at 10 K/ps from 1,900 to 700 K, in a swollen box that it then released, which left it less dense, with wider voids. r²SCAN relaxed the cells to zero pressure, though a cube keeps a shear stress of about 1 GPa, and aged them: it put a vacancy (neutral, and +2) or a proton at each O, or a hydride beside each metal atom, relaxed, undid that and relaxed again, and kept any form that was over 0.04 eV lower with no O–O or metal–metal bond. A wider search can still find lower ones. A sputtered or ALD film isn't made so, and its structure may differ.", "known_errors": "At three sites in r²SCAN with a whole hole, a 3×3×3 mesh in place of the four k-points changed the cross-section by 1% on average, and moved the edge and peaks by at most 0.1 eV, though a faint peak can come or go. No larger cell was tried, and no second code has repeated a spectrum.", "lab_check": "Six measured peaks of crystalline β-Ga₂O₃, In₂O₃ and Mg(OH)₂ were compared with our nearest ones. On the scale that we had fixed beforehand, from the highest peaks of ZnO and MgO, r²SCAN's with a whole hole were 1.0 eV off on average, or 30% of the peaks' spacing, which misses our bar of 15%. That matched different peaks of MgO, so after seeing the spectra we set the scale here on ZnO alone. On it the miss is 0.5 eV (15%) with a whole hole in either functional, which is no fresh test. Half a hole does as well on the oxides, but gives no separate first peak in the hydroxide. The heights weren't checked, and we found no measured spectrum of a film like these or of a defect.", "series": "O K edges: added H atoms in amorphous InGaZnO₄ of low density (5.53 g/cm³)", "cell": {"name": "cell 3, site 129", "atoms_with_no_defect": "In24 Ga24 Zn24 O96", "side_Å": 13.13, "film's_density_g/cm³": 5.53}, "charge": "+1", "hydrogen_is": "a hydroxyl", "atoms_within_4_Å_of_the_defect_or_described_below,_by_their_numbers_in_this_cell,_xyz_in_Å": "H 168: 0.00 0.00 0.00; O 133: 0.62 -0.77 0.01; O 91: -0.87 1.46 -0.73; O 124: -0.16 0.62 2.13; In 10: 0.48 -1.39 2.08; Zn 57: 0.51 1.37 -2.16; In 21: 2.59 0.21 -0.24; Zn 67: 0.59 -1.85 -1.81; Ga 40: -2.67 0.82 -0.63; O 129: 1.93 -0.29 -2.24; Ga 29: 0.84 2.15 1.94; O 90: 2.45 1.74 1.22; O 98: -0.51 -1.04 -3.12; O 108: -1.67 -1.76 2.34; In 9: -2.09 0.26 2.77; Ga 27: -1.25 3.33 -0.29; O 115: 2.15 2.34 -1.64; O 117: -3.41 0.52 1.11; O 96: -3.19 -0.50 -1.70; O 136: 2.51 -0.73 2.55; O 101: 0.25 3.59 0.90; O 74: 1.46 -3.30 -1.04", "about_this_form": ["The film doesn't go back once this defect is undone, so its changes include a lasting rearrangement."], "O": "atom 133", "is": "a hydroxyl's O", "neighbours_(and_how_many_O_each_metal_has)": "Zn at 2.12 Å (4 O), In at 2.17 Å (5 O), In at 2.21 Å (6 O); H at 0.986 Å", "from_the_defect_Å": 0.99, "in_the_perfect_film": "Zn at 2.04 Å (5 O), Zn at 2.06 Å (4 O), In at 2.07 Å (5 O), In at 2.10 Å (5 O)", "moved_from_there_Å": 0.38, "initial-state_shift_in_r²SCAN_eV": 0.92, "of_which_the_change_from_the_perfect_film_eV": 0.73, "absorption_in_the_perfect_film": {"cross-section_in_Mb_at_every_0.5_eV_from_528_eV": {"r²SCAN, whole hole": "0.00 0.00 0.00 0.00 0.00 0.03 0.09 0.19 0.34 0.58 0.77 0.80 0.78 0.78 0.83 0.81 0.78 0.80 0.89 0.90 0.86 0.73 0.59 0.55 0.56 0.55 0.53 0.51 0.42 0.34 0.31 0.31 0.32 0.34 0.34 0.32 0.27 0.26 0.29 0.31 0.33", "r²SCAN, half a hole": "0.00 0.00 0.00 0.00 0.01 0.05 0.13 0.22 0.33 0.49 0.69 0.79 0.81 0.89 0.93 0.87 0.86 0.93 0.96 1.01 1.00 0.90 0.82 0.83 0.79 0.73 0.72 0.64 0.51 0.42 0.40 0.40 0.41 0.42 0.40 0.33 0.30 0.32 0.34 0.35 0.35", "LAK, whole hole": "0.00 0.00 0.00 0.00 0.00 0.04 0.10 0.19 0.36 0.60 0.78 0.83 0.78 0.77 0.80 0.77 0.72 0.76 0.85 0.87 0.82 0.68 0.58 0.56 0.56 0.52 0.51 0.49 0.40 0.32 0.29 0.30 0.31 0.32 0.33 0.30 0.26 0.27 0.30 0.31 0.32"}, "peaks_in_eV_(and_Mb)": {"r²SCAN, whole hole": "533.4 (0.80), 535.1 (0.83), 537.2 (0.90), 544.9 (0.34)", "r²SCAN, half a hole": "534.8 (0.94), 537.7 (1.02)", "LAK, whole hole": "533.4 (0.83), 535.0 (0.80), 537.4 (0.87), 544.9 (0.33)"}, "edge_eV": {"r²SCAN, whole hole": 531.75, "r²SCAN, half a hole": 531.65, "LAK, whole hole": 531.7}, "mean_energy_eV": {"r²SCAN, whole hole": 538.3, "r²SCAN, half a hole": 538.56, "LAK, whole hole": 538.25}}, "absorption_with_the_defect": {"cross-section_in_Mb_at_every_0.5_eV_from_528_eV": {"r²SCAN, whole hole": "0.00 0.00 0.00 0.00 0.00 0.00 0.00 0.00 0.02 0.06 0.15 0.31 0.51 0.64 0.71 0.74 0.81 0.94 1.05 1.15 1.26 1.29 1.15 0.97 0.83 0.69 0.62 0.62 0.56 0.50 0.47 0.40 0.36 0.34 0.31 0.30 0.30 0.30 0.31 0.31 0.31", "r²SCAN, half a hole": "0.00 0.00 0.00 0.00 0.00 0.00 0.00 0.01 0.03 0.09 0.17 0.30 0.46 0.59 0.64 0.65 0.72 0.73 0.72 0.79 0.93 1.01 1.06 1.13 1.23 1.28 1.21 1.04 0.89 0.82 0.70 0.57 0.47 0.41 0.38 0.37 0.36 0.37 0.36 0.35 0.37", "LAK, whole hole": "0.00 0.00 0.00 0.00 0.00 0.00 0.00 0.00 0.01 0.05 0.12 0.28 0.49 0.67 0.76 0.76 0.81 0.95 1.06 1.13 1.21 1.21 1.09 0.92 0.80 0.67 0.60 0.61 0.57 0.50 0.47 0.42 0.37 0.35 0.31 0.28 0.28 0.28 0.29 0.31 0.32"}, "peaks_in_eV_(and_Mb)": {"r²SCAN, whole hole": "538.3 (1.30)", "r²SCAN, half a hole": "540.5 (1.28)", "LAK, whole hole": "538.2 (1.23)"}, "edge_eV": {"r²SCAN, whole hole": 533.35, "r²SCAN, half a hole": 533.33, "LAK, whole hole": 533.43}, "mean_energy_eV": {"r²SCAN, whole hole": 539.33, "r²SCAN, half a hole": 539.97, "LAK, whole hole": 539.32}}, "change_from_the_perfect_film_eV": {"edge": {"r²SCAN, whole hole": 1.61, "r²SCAN, half a hole": 1.68, "LAK, whole hole": 1.73}, "mean energy": {"r²SCAN, whole hole": 1.03, "r²SCAN, half a hole": 1.41, "LAK, whole hole": 1.07}}, "run_times": ["r²SCAN ground state, with core levels and field gradients, in VASP, 2 runs (168 to 169 atoms): 464 to 896 s each on 16 vCPUs (AMD EPYC, Intel Xeon).", "r²SCAN single point with a core hole, and its absorption at that density, in VASP, 2 runs (168 to 169 atoms): 1,577 to 1,970 s each on 16 vCPUs (AMD EPYC).", "r²SCAN single point with half a core hole, and its absorption at that density, in VASP, 2 runs (168 to 169 atoms): 2,126 to 2,243 s each on 16 vCPUs (AMD EPYC).", "LAK single point with a core hole, and its absorption at that density, in VASP, 2 runs (168 to 169 atoms): 2,347 to 2,841 s each on 16 vCPUs (AMD EPYC, Intel Xeon).", "LAK ground state, with core levels and field gradients, in VASP, 2 runs (168 to 169 atoms): 662 to 667 s each on 16 vCPUs (AMD EPYC, Intel Xeon)."]}